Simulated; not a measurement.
{"formula": "AcAgTeSe", "space_group": "R-3m", "property": "effective masses", "method": {"name": "r²SCAN+rVV10 without spin–orbit coupling or phonons, as the bare bands' conductivity masses, averaged over each edge's carriers at 300 K", "program": "The DFT code and BoltzTraP2 26.3.1", "known_error": "In our tests against HSE06 with spin–orbit coupling, r²SCAN's mean masses were 8% off for the electrons of 12 semiconductors and 13% off for the holes of nine, which were mostly too light."}, "notes": ["A carrier's mass is the harmonic mean over directions.", "The distance to the next band is the least at one k-point, among the states within 0.1 eV of the edge.", "Spin–orbit coupling on its heavy atoms can change the masses markedly.", "Coordinates of k are in the reciprocal axes of the conventional cell.", "The remaining notes are on the crystal's structure and ground state.", "r²SCAN+rVV10 puts Cu's and Ag's filled d levels too high, so such a compound's gap is typically 0.6 to 1.1 eV too narrow, and can close.", "With spin–orbit coupling a gap in r²SCAN+rVV10 is usually too narrow, so it needn't be nearer the real one than the gap without."], "caution": "Some of these results are doubtful; see the notes after them.", "values": {"electron_mass_mₑ": 0.34, "electron_masses_by_direction_mₑ": {"in the ab plane": 0.26, "along c": 1.1}, "electron_density_of_states_mass_mₑ": 0.4, "effective_density_of_conduction_states_at_300_K_per_cm3": 6.4e+18, "conduction_bottom_at": "zone-boundary point k = (0, 0, 1.5)", "distance_to_the_next_conduction_band_eV": 0.63, "hole_mass_mₑ": 1.1, "hole_masses_by_direction_mₑ": {"in the ab plane": 0.95, "along c": 1.9}, "hole_density_of_states_mass_mₑ": 3.2, "effective_density_of_valence_states_at_300_K_per_cm3": 1.4e+20, "valence_top_at": "near k = (0.08, 0, 1)", "distance_to_the_next_valence_band_eV": 0.0}, "structure": {"cell": {"a": 4.899, "c": 35.974}, "sites": [["Ag", "6c", 0, 0, 0.1972], ["Ac", "6c", 0, 0, 0.3913], ["Te", "6c", 0, 0, 0.1163], ["Se", "6c", 0, 0, 0.3028]], "relaxed_in": "r²SCAN+rVV10", "starting_structure": "a calculated one from the Alexandria database"}, "ground_state": {"method": "r²SCAN+rVV10", "program": "dft", "energy_above_hull_meV_per_atom": 59, "magnetic_order": "none"}, "notes_on_the_results": {"notes": ["With spin–orbit coupling the valence top is at Γ, so the holes' masses may differ from these."]}, "run_times": {"this_property": ["r²SCAN+rVV10 single point with band energies, 2 runs (8 atoms, 49 k-points): 11 s (bands at 1 k-point) and 16 s (bands at 42 k-points) on 4 vCPUs (AMD EPYC).", "r²SCAN+rVV10 single point with band energies, 5 runs (8 atoms, 49 k-points): from 14 s (bands at 81 k-points) to 36 s (bands at 320 k-points) on 16 vCPUs, summing to 2.1 min.", "BoltzTraP2, band interpolation and Boltzmann transport (8 atoms, 7 bands, 539 irreducible k-points): 26 s on 4 vCPUs (Intel Xeon).", "Together these used 37 vCPU-minutes."]}}